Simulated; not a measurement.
{"formula": "Nb3Ir", "space_group": "Pm-3n", "property": "relaxed structure and ground state", "method": {"name": "r²SCAN+rVV10", "program": "dft", "spin_orbit_shift_from": {"band gap": "r²SCAN+rVV10+SOC", "formation energy": "r²SCAN+rVV10+SOC"}, "in_general": "The crystal is relaxed with density functional theory in a plane-wave PAW code, using r²SCAN+rVV10, with spin. That is r²SCAN, a meta-GGA functional, with the nonlocal rVV10 term for dispersion forces. DFT starts from a learned potential's guess (PET-MAD or PET-OMat) where that lies near the starting structure, and from the starting structure too where the guess goes far. A few collinear magnetic orders are tried wherever a moment survives, and the relaxation keeps the starting symmetry unless such an order lowers it. All this is at 0 K, for perfectly ordered crystals, without zero-point energy, spin–orbit coupling or a Hubbard U."}, "values": {"volume_Å3_per_atom": 16.93, "density_g_per_cm3": 11.55, "formation_energy_eV_per_atom": -0.48, "cohesive_energy_eV_per_atom": 7.46, "band_gap_eV": 0.0, "formation_energy_with_spin_orbit_eV_per_atom": -0.492, "band_gap_with_spin_orbit_eV": 0.0, "magnetic_order": "none"}, "structure": {"cell": {"a": 5.136}, "sites": [["Nb", "6c", 0.25, 0, 0.5], ["Ir", "2a", 0, 0, 0]], "relaxed_in": "r²SCAN+rVV10", "starting_structure": "a measured one from the Crystallography Open Database", "before_relaxation": {"space_group": "Pm-3n", "cell": {"a": 5.131}, "sites": [["Nb", "6c", 0.25, 0, 0.5], ["Ir", "2a", 0, 0, 0]]}}, "measured": ["Measured at an unlisted temperature: a = 5.131 Å (Geller et al., Journal of the American Chemical Society 77, 1502, 1955; COD 4124664). The relaxed volume is 0.3% larger."], "notes_on_the_results": {"notes": ["Relaxed Nb₃Ir: space group Pm-3n, 8 atoms in the primitive cell, 16.93 Å³ per atom, 11.55 g/cm³", "Neighbours: Nb has 10 Nb (2 at 2.57 and 8 at 3.14 Å) and 4 Ir at 2.87 Å. Ir has 12 Nb at 2.87 Å [icosahedron].", "Formation energy: −0.480 eV per atom, from bcc Nb (space group Im-3m) and fcc Ir (space group Fm-3m).", "Magnetism: no moments. No lower state came from starting with parallel spins.", "Band gap (r²SCAN+rVV10): none, so it is a metal. The density of states at the Fermi level, averaged over about 0.1 eV, is 0.55 per eV per atom.", "In r²SCAN+rVV10 it is a metal with spin–orbit coupling and without it. The coupling raises the density of states at the Fermi level by 0.01 per eV per atom, to 0.56.", "In r²SCAN+rVV10 the coupling lowers the formation energy by 0.012 eV per atom, to −0.492."]}, "run_times": {"this_calculation": ["r²SCAN+rVV10 single point, 5 runs (8 atoms): from 7 s (256 k-points, light settings) to 12 s (256 k-points, spin-polarised, light settings) on 4 vCPUs, summing to 49 s.", "r²SCAN+rVV10 relaxation (8 atoms, 7×7×7 k-mesh, 5 steps): 9 s on 4 vCPUs (Intel Xeon).", "r²SCAN+rVV10 single point with band energies (8 atoms, 500 k-points, bands at 78 k-points): 9 s on 4 vCPUs (Intel Xeon).", "r²SCAN+rVV10 single point with density of states (8 atoms, 128 k-points, 1,024-point k-mesh for the density of states): 9 s on 4 vCPUs (Intel Xeon).", "r²SCAN+rVV10+SOC single point with density of states (8 atoms, 128 k-points, 1,024-point k-mesh for the density of states): 10 s on 16 vCPUs (Intel Xeon).", "Together these used 7.7 vCPU-minutes."]}}